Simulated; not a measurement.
{"formula": "Ta3Co3N", "space_group": "Fd-3m", "property": "magnetic ground state among collinear orders", "method": {"name": "r²SCAN", "program": "dft", "known_error": "On metals of V to Ni other than oxides and halides in our tests, it told rightly whether a magnet has a net moment or is an antiferromagnet in 82 of 96, made strong magnets' net moments 14% too large on average, and gave moments to 13 of 22 that have no magnetic order. Its competing phases and elements may have used any of our builds. Put on one zero, their energies agreed within 0.13 meV per atom in nine of ten, but about one magnetic run in fifty ended in another state."}, "notes": ["The moments are spins alone, and a site's is that within a sphere whose radius is about 0.4 of its atom's shortest bond.", "A label such as Co1 counts that element's sites, in the structure's order.", "The values with spin–orbit coupling rest on a further run, with no atom moved and the spins started along c. All the others leave it out.", "The polarisation is averaged over about 0.1 eV.", "Moments that are too large can reverse the polarisation's sign, as they do in iron.", "In our tests r²SCAN made most magnetic metals' net moments too large, a few by over half. A weak moment can be several times too large, and even a large one may not be real.", "r²SCAN puts the magnetic metals Cr, Fe and Co too low in energy beside many of their compounds, so this crystal's energy above the hull may be too high."], "caution": "Some of these results are doubtful; see the notes after them.", "structure": {"origin_choice": 2, "cell": {"a": 11.25}, "sites": [["Ta", "48f", 0.4306, 0.125, 0.125], ["Co", "16c", 0, 0, 0], ["Co", "32e", 0.2037, 0.2037, 0.2037], ["N", "16d", 0.5, 0.5, 0.5]], "relaxed_in": "r²SCAN", "starting_structure": "a calculated one from the Alexandria database"}, "values": {"magnetic_order": "ferromagnetic", "kind_of_order_is_decided_in_this_method": true, "net_moment_μB_per_formula_unit": 4.67, "magnetisation_T": 0.61, "site_moments_μB": {"Co1": 1.78, "Co2": 1.65}, "spin_polarisation_at_fermi_level_percent": 3, "with_spin_orbit": {"sizes_of_spin_moments_μB": {"Co": {"from": 1.65, "to": 1.78}}, "net_spin_moment_μB_per_formula_unit": 4.65}, "without_it_on_the_same_k_points": {"sizes_of_spin_moments_μB": {"Co": {"from": 1.65, "to": 1.77}}, "net_spin_moment_μB_per_formula_unit": 4.63}, "list_of_orders": [{"order": "parallel spins", "energy_meV_per_magnetic_atom": 0}, {"order": "spins opposed in 1/3 of the Co1–Co2 pairs at 2.41 Å, 2/3 of the Co1–Co1 pairs at 3.98 Å and 2/3 of the Co2–Co2 pairs at 4.11 Å", "energy_meV_per_magnetic_atom": 54}, {"order": "spins opposed in half of the Co1–Co2 pairs at 2.41 Å, none of the Co1–Co1 pairs at 3.98 Å and all of the Co2–Co2 pairs at 4.11 Å", "energy_meV_per_magnetic_atom": 56}, {"order": "spins opposed in all of the Co1–Co2 pairs at 2.41 Å, none of the Co1–Co1 pairs at 3.98 Å and none of the Co2–Co2 pairs at 4.11 Å (0.7 to 1.7 μB on Co)", "energy_meV_per_magnetic_atom": 94}]}, "ground_state": {"method": "r²SCAN", "program": "dft", "energy_above_hull_meV_per_atom": 39}, "notes_on_the_results": {"notes": ["By their coarse meshes of k-points, the list's energies can be several meV off.", "This is the lowest state found from 11 collinear starts. The list's distances and energies, per Co, are from rougher runs with fewer k-points, on the structure relaxed from parallel spins. With the two compared states relaxed and with the full k-points, the best other state lies 29 meV per Co higher. The list leaves out further states, from +65 up."]}}